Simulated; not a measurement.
{"formula": "Ce(AsO4)Br", "space_group": "C2/m", "property": "electric field gradients and quadrupole couplings", "method": {"name": "r²SCAN", "program": "dft", "known_error": "In our tests on 74 crystals, 83 quadrupole couplings of various elements lay typically 10% from the measured ones, and within 25% four times in five, though small ones can be far off."}, "notes": ["The gradients are for atoms at rest. Vzz is the tensor's principal value of largest size. A coupling is the size of eQVzz/h, for the isotope's tabulated quadrupole moment Q (Stone, IAEA, INDC(NDS)-0833, 2021). A site's number counts its element's sites in the structure's order.", "Spin–orbit coupling is left out, which can move the gradients at and beside Ce. In our tests it moved some heavy elements' by next to nothing, and Bi's in Bi₂Se₃ by over half."], "caution": "Some of these results are doubtful; see the notes after them.", "values": {"sites": {"Ce": {"Vzz_1e21_V_per_m2": null}, "As": {"Vzz_1e21_V_per_m2": 5.11, "asymmetry": 0.39, "isotope": "75As", "quadrupole_coupling_size_MHz": 38.4, "highest_NQR_line_MHz": 19.7}, "O1": {"Vzz_1e21_V_per_m2": 13.2, "asymmetry": 0.17, "isotope": "17O", "quadrupole_coupling_size_MHz": 8.16, "highest_NQR_line_MHz": 2.43}, "O2": {"Vzz_1e21_V_per_m2": 13.9, "asymmetry": 0.09, "isotope": "17O", "quadrupole_coupling_size_MHz": 8.61, "highest_NQR_line_MHz": 2.58}, "O3": {"Vzz_1e21_V_per_m2": 12.1, "asymmetry": 0.33, "isotope": "17O", "quadrupole_coupling_size_MHz": 7.48, "highest_NQR_line_MHz": 2.2}, "Br": {"Vzz_1e21_V_per_m2": -14.1, "asymmetry": 0.24, "Vzz_axis": "along b", "isotope": "79Br", "quadrupole_coupling_size_MHz": 105, "highest_NQR_line_MHz": 53.2}}}, "structure": {"cell": {"a": 10.323, "b": 7.041, "c": 6.756, "beta": 105.21}, "sites": [["Ce", "4i", 0.2443, 0, 0.1459], ["As", "4i", 0.3654, 0, 0.7342], ["O", "4i", 0.2901, 0, 0.4833], ["O", "4i", 0.4681, 0, 0.2217], ["O", "8j", 0.1908, 0.3169, 0.1447], ["Br", "4i", 0.0183, 0, 0.7585]], "relaxed_in": "r²SCAN", "starting_structure": "a calculated one from the Alexandria database"}, "ground_state": {"method": "r²SCAN", "program": "dft", "energy_above_hull_meV_per_atom": 0, "magnetic_order": "none"}, "notes_on_the_results": {"notes": ["In 10²¹ V/m², Vzz comes out as −2.44 (asymmetry 0.99) at Ce. That isn't given as a value, since the f shell may be partly filled, and this calculation can't be relied on for which of its orbitals are filled.", "By Löwdin's projections, Br's p orbital along the axis of Vzz holds 1.87 electrons, and the two across it 1.71 each on average. These counts move charge from anions to cations, so they compare only between sites with like neighbours, and to about 0.03 electron. In our tests an imbalance of under 0.2 electron followed the gradient poorly.", "Where the asymmetry is near 1, Vzz's sign and axis say little.", "The remaining notes are on the crystal's structure and ground state.", "At its size, the gap in r²SCAN is typically 20 to 40% too narrow, by our tests, and can be under half the real one."]}, "run_times": {"this_property": ["r²SCAN single point with electric field gradients (14 atoms, 180 k-points): 27 s on 16 vCPUs (Intel Xeon).", "r²SCAN single point (14 atoms, 180 k-points): 28 s on 16 vCPUs (Intel Xeon).", "Together these used 15 vCPU-minutes."]}}